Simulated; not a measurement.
{"material": "amorphous Si₃₇Se₆₃", "family": "selector and phase-change alloys", "design": {"base": "Se", "second": "Si", "second_percent": 37, "third": null, "third_percent": 0, "fourth": null, "fourth_percent": 0}, "nominal_atomic_percent": {"Se": 63.0, "Si": 37.0}, "method": "One cell of this glass, which learned potentials quenched from the melt and DFT then relaxed. One cell's values scatter about the glass's. The melts were cooled under a load, which was chosen to bring six trial glasses near their measured densities. So fast a quench leaves more disorder than a real glass has, and the composition may really crystallise or unmix. VASP then calculated the cells in r²SCAN+rVV10 at one k-point, without spin. A cell counts as relaxed if no force is over 0.15 eV/Å. A learned potential proposes how the ions follow a strain or a field, and directions in which it slides are pinned. That can leave one cell's modulus a fifth too high. The moduli are Voigt's averages, an upper bound. Neighbours are counted within 0.4 Å of the sum of their covalent radii but not across four-membered rings, and their means are over the atoms. The mean bond length averages each kind of bond's median. The formation energy is from the elements' crystals and molecules, whose runs had their own cutoff and k-meshes, with no correction. The electrons' responses are plain r²SCAN's. The spectrum is of independent electrons on a finer mesh, with the empty bands raised by HSE06's shift. Tauc's line is fitted where α is 100,000 to 400,000 per cm. The index is at 1550 nm, from that spectrum alone. The index leaves out the defects' absorption, below the Tauc gap or under 0.25 eV in r²SCAN. A nearly gapless cell's index can be a fifth from the others'.", "check_against_measurements": {"summary": "Against measurements on chalcogenide films and glasses, this method's mean error, and its root-mean-square error in a change, were: density 3% low and 4% (32 cases, and 1 with no value); Young's modulus 14% low and 20% (32 cases); index 7% high and 11% (18 cases); dielectric constant κ 4% high and 24% (8 cases, and 2 with no value); Tauc gap 22% low and 29% (27 cases). Over amorphous materials of all sorts, they were 1% high and 2% for 50 bond lengths, and 1% high and 13% for 53 coordination numbers. Between like materials the Tauc gap did no better than predicting no change. There were too few cases to judge dielectric constant κ. No formation energy or thermal conductivity was compared.", "properties": {"density": {"bar": "met", "least_change_taken_as_resolved": "10%"}, "Young's modulus": {"bar": "missed, with an error in a change of 20%, against a bar of 13% and 44% for predicting no change", "least_change_taken_as_resolved": "22%"}, "refractive index": {"bar": "missed, with an error in a change of 11%, against a bar of 3.5% and 22% for predicting no change", "least_change_taken_as_resolved": "13%"}, "mean bond length": {"bar": "missed, with an error in a change of 2.7% among films, against a bar of 2% and 22% for predicting no change", "least_change_taken_as_resolved": "4%"}, "mean coordination number": {"bar": "missed, with an error in a change of 13% (15% among films), against a bar of 10% and 69% for predicting no change", "least_change_taken_as_resolved": "17%"}}, "failed": {"Tauc gap, between like materials": "an error in a change of 29%, against a bar of 9% and 24% for predicting no change"}}, "atoms_in_the_cell": {"Se": 63, "Si": 37}, "density_g_per_cm3": 3.245, "youngs_modulus_gpa": 17.758, "mean_coordination": 2.76, "mean_bond_length_angstrom": 2.298, "formation_energy_ev_per_atom": -0.366, "static_dielectric_constant": 6.2, "refractive_index": 2.171, "tauc_gap_ev": 2.395, "bulk_modulus_gpa": 11.048, "shear_modulus_gpa": 7.206, "electronic_dielectric_constant": 4.748, "hse06_gap_between_levels_at_gamma_ev": 1.609, "failures": [], "structure_from_the_learned_potential": {"cubic_cell_side_angstrom": 14.478, "positions_angstrom": {"Se": [[8.348, 12.875, 4.689], [11.596, 6.143, 7.362], [10.069, 3.47, 9.441], [3.179, 11.868, 7.527], [4.424, 14.322, 13.04], [6.657, 3.521, 6.696], [13.722, 1.802, 10.345], [13.17, 7.845, 0.551], [0.149, 9.251, 7.356], [7.668, 0.694, 11.198], [2.005, 13.23, 10.81], [10.918, 11.629, 13.165], [1.147, 5.24, 9.842], [13.223, 12.425, 2.042], [7.407, 1.011, 0.482], [6.869, 3.884, 2.754], [2.355, 9.521, 10.328], [8.727, 4.056, 12.883], [12.195, 3.437, 0.228], [1.068, 11.705, 4.731], [6.156, 10.041, 8.634], [10.46, 10.256, 3.081], [3.01, 8.781, 5.102], [0.353, 13.822, 7.602], [11.484, 6.055, 12.121], [12.535, 7.527, 4.326], [9.44, 9.858, 10.365], [3.831, 10.778, 13.65], [13.18, 0.112, 13.481], [2.838, 2.222, 9.197], [6.42, 7.049, 6.513], [14.292, 2.964, 7.092], [14.384, 10.947, 13.212], [9.072, 6.06, 4.537], [8.599, 6.595, 9.833], [2.0, 7.261, 13.537], [13.524, 0.429, 4.792], [11.297, 0.675, 7.744], [11.977, 3.802, 4.187], [8.422, 12.98, 8.558], [9.085, 9.626, 6.625], [3.069, 5.051, 6.602], [14.401, 1.794, 2.037], [5.071, 5.235, 9.52], [13.012, 9.268, 10.521], [5.222, 7.868, 12.141], [7.01, 9.322, 3.72], [3.713, 2.163, 1.495], [7.137, 11.596, 1.069], [8.694, 8.639, 0.17], [1.395, 9.944, 1.593], [12.606, 12.948, 10.331], [1.093, 6.182, 2.583], [9.988, 5.826, 1.382], [11.882, 11.794, 6.035], [1.569, 2.529, 13.141], [5.284, 3.209, 12.719], [4.195, 11.728, 2.967], [4.845, 8.091, 1.416], [9.134, 2.005, 5.406], [5.835, 0.759, 3.98], [10.635, 0.55, 2.252], [1.799, 13.59, 0.39]], "Si": [[11.69, 14.046, 5.78], [8.975, 11.451, 11.942], [5.174, 5.34, 7.263], [13.48, 1.114, 8.167], [8.323, 10.705, 8.525], [9.626, 5.345, 8.222], [5.593, 11.407, 10.406], [3.256, 11.569, 9.832], [9.713, 5.033, 11.084], [0.221, 12.569, 9.516], [5.911, 1.926, 1.975], [0.92, 7.792, 1.001], [9.873, 11.222, 5.141], [3.681, 1.926, 13.7], [3.855, 8.508, 13.856], [0.348, 10.183, 9.421], [14.173, 12.806, 0.014], [12.891, 0.14, 2.636], [8.076, 5.46, 6.458], [6.274, 1.143, 12.948], [8.486, 9.87, 2.094], [2.446, 10.354, 3.568], [7.531, 12.902, 10.68], [3.039, 4.442, 8.862], [10.62, 4.877, 13.881], [0.551, 0.969, 0.002], [1.886, 10.36, 6.388], [0.702, 3.086, 9.189], [11.9, 4.728, 2.083], [11.307, 5.793, 5.124], [13.306, 6.523, 2.402], [5.54, 10.118, 2.164], [7.628, 10.381, 13.544], [5.621, 10.11, 12.372], [12.661, 11.185, 11.747], [9.903, 0.072, 4.376], [7.124, 2.523, 4.538]]}}, "structure_relaxed_by_dft": {"cubic_cell_side_angstrom": 14.545, "positions_angstrom": {"Se": [[8.514, 12.687, 4.867], [11.117, 5.082, 7.294], [9.294, 3.385, 9.749], [3.278, 11.911, 7.668], [4.534, 14.333, 13.2], [6.028, 3.405, 5.514], [13.623, 2.085, 10.374], [13.191, 8.035, 0.896], [0.251, 9.336, 7.479], [7.349, 0.492, 10.553], [2.219, 13.276, 10.931], [11.03, 11.794, 13.207], [0.69, 5.629, 9.69], [13.299, 12.512, 1.993], [7.882, 0.931, 14.171], [8.013, 3.425, 2.242], [2.394, 9.559, 10.481], [8.36, 4.69, 13.101], [11.965, 3.584, 0.048], [1.202, 11.875, 4.875], [6.225, 9.832, 8.732], [10.656, 10.145, 3.251], [3.058, 8.872, 5.178], [0.522, 14.051, 7.785], [11.276, 6.114, 11.945], [12.38, 7.145, 4.625], [9.358, 9.671, 10.69], [3.949, 10.922, 13.811], [13.516, 0.171, 13.477], [2.685, 2.765, 9.533], [6.3, 7.349, 6.513], [14.359, 2.98, 7.071], [14.522, 11.041, 13.365], [8.712, 5.946, 4.573], [8.366, 6.676, 9.576], [1.98, 7.457, 13.851], [13.615, 0.345, 4.861], [11.422, 0.595, 7.856], [11.546, 3.585, 3.907], [8.683, 12.654, 8.548], [9.344, 9.367, 6.78], [3.132, 5.374, 6.798], [14.298, 1.894, 2.051], [4.63, 5.989, 9.891], [13.121, 9.434, 10.617], [5.29, 7.919, 12.515], [7.195, 9.318, 3.816], [4.528, 2.603, 1.169], [7.314, 11.677, 1.219], [8.87, 8.806, 0.193], [1.6, 10.111, 1.676], [12.869, 13.126, 10.476], [1.049, 6.391, 2.879], [10.135, 6.182, 1.374], [12.037, 11.733, 6.238], [1.762, 2.633, 13.403], [5.3, 3.015, 12.1], [4.356, 11.844, 3.143], [4.922, 8.229, 1.61], [9.047, 1.694, 5.64], [6.5, 0.415, 3.218], [10.626, 0.332, 2.414], [1.931, 13.755, 0.617]], "Si": [[11.824, 13.986, 5.915], [9.074, 11.516, 12.036], [5.261, 5.688, 7.676], [13.57, 1.208, 8.26], [8.444, 10.405, 8.644], [8.96, 4.977, 8.097], [5.732, 11.267, 10.471], [3.391, 11.552, 9.958], [9.315, 5.239, 11.09], [0.398, 12.7, 9.63], [6.681, 1.793, 1.399], [0.884, 7.968, 1.262], [10.052, 11.061, 5.337], [3.947, 1.982, 13.624], [3.877, 8.669, 14.152], [0.43, 10.302, 9.536], [14.398, 12.949, 0.059], [12.919, 0.122, 2.708], [7.224, 5.169, 6.469], [6.326, 1.01, 12.508], [8.671, 9.916, 2.203], [2.558, 10.507, 3.697], [7.637, 12.781, 10.58], [2.805, 4.995, 9.008], [10.458, 5.185, 13.879], [0.691, 1.06, 0.13], [1.973, 10.441, 6.489], [0.531, 3.407, 9.213], [11.857, 4.768, 2.003], [10.836, 5.46, 5.066], [13.297, 6.497, 2.616], [5.693, 10.221, 2.352], [7.735, 10.53, 13.711], [5.727, 10.153, 12.551], [12.831, 11.345, 11.86], [9.981, 14.452, 4.579], [7.441, 2.299, 4.149]]}}, "run_times": ["melt and quench on a learned NEP in LAMMPS, and an anneal on PET-MAD-S 1.6, 6 runs (100 atoms): 943 to 1,145 s each on 4 vCPUs (AMD EPYC).", "r²SCAN+rVV10 relaxation in VASP, 6 runs (100 atoms): 850 to 2,747 s each on 16 vCPUs (AMD EPYC, Intel Xeon).", "r²SCAN response to a field in VASP, 4 runs (100 atoms): 1,363 to 1,829 s each on 16 vCPUs (AMD EPYC, Intel Xeon).", "r²SCAN+rVV10 force constants in VASP, 4 runs (100 atoms): 411 to 628 s each on 16 vCPUs (AMD EPYC).", "r²SCAN+rVV10 elastic constants in VASP, 6 runs (100 atoms): 786 to 1,444 s each on 16 vCPUs (AMD EPYC, Intel Xeon).", "HSE06 levels in VASP, 4 runs (100 atoms): 146 to 192 s each on 16 vCPUs (AMD EPYC, Intel Xeon).", "r²SCAN optical spectrum in VASP, 4 runs (100 atoms): 382 to 732 s each on 16 vCPUs (AMD EPYC, Intel Xeon)."]}